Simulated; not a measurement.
{"formula": "C5H13ClN2O2", "space_group": "P2_1", "property": "effective masses", "method": {"name": "r²SCAN+rVV10 without spin–orbit coupling or phonons, as the bare bands' conductivity masses, averaged over each edge's carriers at 300 K", "program": "The DFT code and BoltzTraP2 26.3.1"}, "notes": ["A carrier's mass is the harmonic mean over directions.", "The distance to the next band is the least at one k-point, among the states within 0.1 eV of the edge.", "A density-of-states mass gives the effective density of states at 300 K, and can lie under the conductivity mass where a band isn't parabolic.", "Values are capped at 50 mₑ. A heavier mass is only rough, and the interpolation's noise can make it far too light.", "Coordinates of k are in the reciprocal axes of the conventional cell.", "The remaining notes are on the crystal's structure and ground state.", "In a crystal of molecules, the gap in r²SCAN+rVV10 was typically 35 to 45% narrower than by G₀W₀ in our tests."], "caution": "Some of these results are doubtful; see the notes after them.", "values": {"electron_mass_mₑ": 7.4, "electron_masses_by_direction_mₑ": {"along b": 3.9, "along a": 6.9, "normal to the ab plane": "over 50"}, "electron_density_of_states_mass_mₑ": 7.3, "effective_density_of_conduction_states_at_300_K_per_cm3": 5e+20, "conduction_bottom_at": "Γ", "distance_to_the_next_conduction_band_eV": 0.07, "hole_mass_mₑ": 17, "hole_masses_by_direction_mₑ": {"at 3° from a": 12, "along b": 17, "at 3° from the normal to the ab plane": 28}, "hole_density_of_states_mass_mₑ": 14, "effective_density_of_valence_states_at_300_K_per_cm3": 1.4e+21, "valence_top_at": "near k = (0.4, 0, 0.18)", "distance_to_the_next_valence_band_eV": 0.0}, "structure": {"cell": {"a": 4.952, "b": 7.889, "c": 9.883, "beta": 96.97}, "sites": [["C", "2a", 0.0234, 0, 0.2423], ["C", "2a", 0.076, 0.2134, 0.5022], ["C", "2a", 0.1374, 0.8447, 0.1794], ["C", "2a", 0.1614, 0.274, 0.366], ["C", "2a", 0.2531, 0.1225, 0.287], ["H", "2a", 0.0082, 0.8394, 0.6933], ["H", "2a", 0.0083, 0.6089, 0.1083], ["H", "2a", 0.079, 0.4618, 0.6707], ["H", "2a", 0.13, 0.5608, 0.8311], ["H", "2a", 0.1647, 0.1834, 0.7667], ["H", "2a", 0.2275, 0.2616, 0.9271], ["H", "2a", 0.2244, 0.8749, 0.086], ["H", "2a", 0.2948, 0.7855, 0.2509], ["H", "2a", 0.3367, 0.5063, 0.4347], ["H", "2a", 0.341, 0.1702, 0.198], ["H", "2a", 0.4165, 0.0575, 0.3516], ["H", "2a", 0.4424, 0.8364, 0.5559], ["H", "2a", 0.4446, 0.4299, 0.2941], ["O", "2a", 0.1755, 0.6925, 0.4936], ["O", "2a", 0.2616, 0.1825, 0.5966], ["N", "2a", 0.0785, 0.2153, 0.8544], ["N", "2a", 0.3917, 0.3953, 0.3888], ["Cl", "2a", 0.403, 0.468, 0.0772]], "relaxed_in": "r²SCAN+rVV10", "starting_structure": "a measured one from the Crystallography Open Database"}, "ground_state": {"method": "r²SCAN+rVV10", "program": "dft", "energy_above_hull_meV_per_atom": 81, "magnetic_order": "none"}, "notes_on_the_results": {"notes": ["Electrons, whose edge lies at Γ: 3.93 mₑ along b, 6.89 along a and 250 normal to the ab plane, with a harmonic mean of 7.43. Their density-of-states mass, with all bands and valleys, is 7.33 mₑ. At the edge's own wavevector, the next band lies 0.27 eV higher. Among the states within 0.1 eV of the edge, that vertical distance falls to about 0.07 eV.", "HSE06 puts the valence top at Γ, so the holes' masses may differ from these."], "on_the_method": {"known_error": "We have no test on crystals of molecules or on bands as narrow as its electrons' and holes', whose masses depend strongly on the functional, and whose real carriers often hop as small polarons."}}, "run_times": {"this_property": ["r²SCAN+rVV10 single point with band energies, 6 runs (46 atoms, 30 k-points): from 7 s (bands at 2 k-points) to 49 s (bands at 320 k-points) on 16 vCPUs (AMD EPYC), summing to 2.7 min.", "BoltzTraP2, band interpolation and Boltzmann transport (46 atoms, 10 bands, 329 irreducible k-points): 6 s on 4 vCPUs (Intel Xeon).", "Together these used 44 vCPU-minutes."]}}